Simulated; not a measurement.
{"formula": "Hf4Ni3Ir", "space_group": "Pm", "property": "electric field gradients and quadrupole couplings", "method": {"name": "r²SCAN", "program": "our DFT code", "known_error": "These runs use's own PAW data, which differ from the ground state's."}, "notes": ["The gradients are for atoms at rest. Vzz is the tensor's principal value of largest size. A coupling is the size of eQVzz/h, for the isotope's tabulated quadrupole moment Q (Stone, IAEA, INDC(NDS)-0833, 2021). A site's number counts its element's sites in the structure's order.", "Spin–orbit coupling is left out, which can move the gradients at and beside Hf and Ir. In our tests it moved some heavy elements' by next to nothing, and Bi's in Bi₂Se₃ by over half."], "caution": "Some of these results are doubtful; see the notes after them.", "values": {"sites": {"Hf1": {"Vzz_1e21_V_per_m2": 12.4, "asymmetry": 0.45, "isotope": "177Hf", "quadrupole_coupling_size_MHz": 1011, "highest_NQR_line_MHz": 212}, "Hf2": {"Vzz_1e21_V_per_m2": 17.8, "asymmetry": 0.7, "isotope": "177Hf", "quadrupole_coupling_size_MHz": 1452, "highest_NQR_line_MHz": 295}, "Hf3": {"Vzz_1e21_V_per_m2": -14.7, "asymmetry": 0.07, "isotope": "177Hf", "quadrupole_coupling_size_MHz": 1202, "highest_NQR_line_MHz": 257}, "Hf4": {"Vzz_1e21_V_per_m2": 18.0, "asymmetry": 0.96, "isotope": "177Hf", "quadrupole_coupling_size_MHz": 1464, "highest_NQR_line_MHz": 283}, "Ni1": {"Vzz_1e21_V_per_m2": 4.72, "asymmetry": 0.58, "isotope": "61Ni", "quadrupole_coupling_size_MHz": 18.5, "highest_NQR_line_MHz": 9.76}, "Ni2": {"Vzz_1e21_V_per_m2": 3.24, "asymmetry": 0.63, "isotope": "61Ni", "quadrupole_coupling_size_MHz": 12.7, "highest_NQR_line_MHz": 6.75}, "Ni3": {"Vzz_1e21_V_per_m2": 4.45, "asymmetry": 0.93, "isotope": "61Ni", "quadrupole_coupling_size_MHz": 17.4, "highest_NQR_line_MHz": 9.9}, "Ir": {"Vzz_1e21_V_per_m2": 21.2, "asymmetry": 0.84, "Vzz_axis": "at 90° to its shortest bond (to Hf)", "isotope": "191Ir", "quadrupole_coupling_size_MHz": 418, "highest_NQR_line_MHz": 233}}}, "structure": {"cell": {"a": 5.119, "b": 4.19, "c": 6.204, "beta": 90.08}, "sites": [["Hf", "1a", 0, 0, 0], ["Hf", "1a", 0.2211, 0, 0.505], ["Hf", "1b", 0.4999, 0.5, 0.1361], ["Hf", "1b", 0.7141, 0.5, 0.6477], ["Ni", "1a", 0.5021, 0, 0.8574], ["Ni", "1a", 0.6996, 0, 0.3735], ["Ni", "1b", 0.2141, 0.5, 0.7816], ["Ir", "1b", 0.0101, 0.5, 0.2826]], "relaxed_in": "r²SCAN", "starting_structure": "a guess, made by putting other elements into another crystal's structure, and relaxing or resizing it with learned potentials"}, "ground_state": {"method": "r²SCAN", "program": "our DFT code", "energy_above_hull_meV_per_atom": 14, "magnetic_order": "none"}, "notes_on_the_results": {"notes": ["By Löwdin's projections in our DFT code, Ir's d orbitals hold 8.02 electrons, and dxy + dx²−y² − (dxz + dyz)/2 − dz² is −0.02, with z along the axis of Vzz. These counts move charge from anions to cations, so they compare only between sites with like neighbours, and to about 0.03 electron. A positive imbalance makes Vzz more positive, but uneven p orbitals, which aren't counted, often outweigh it.", "The gradient at Ir is less sure than the known error says.", "The gradient at Ni1, Ni2 and Ni3 is less sure than the known error says. In our repeats of gradients over 0.3 × 10²¹ V/m² that passed our other checks, our DFT code's and VASP's sizes differed by over a quarter at 17 of 48 sites of Ni, against 4% of the sites of most other elements.", "At Hf1, Hf2, Hf3, Hf4, Ni1, Ni2 and Ni3, a coarser mesh of k-points may change the gradient by up to a quarter, or by 0.04 × 10²¹ V/m² where it is small.", "Where the asymmetry is near 1, Vzz's sign and axis say little."]}, "run_times": {"this_property": ["Our DFT code, r²SCAN single point with electric field gradients (8 atoms, 2,912 k-points): 2.4 min on 16 vCPUs (Intel Xeon).", "Our DFT code, r²SCAN single point with electric field gradients on a coarser k-mesh as a check (8 atoms, 1,386 k-points): 9.8 min on 4 vCPUs (Intel Xeon).", "Our DFT code, r²SCAN single point (8 atoms, 640 k-points): 71 s on 16 vCPUs (Intel Xeon).", "Together these used 97 vCPU-minutes."]}}